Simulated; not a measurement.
{"material": "Ag(111) on CaWO₄(112) (scheelite structure)", "family": "metal films on oxides and halides", "design": {"metal": "Ag(111)", "substrate": "CaWO4(112)"}, "interface": "Ag(111) on CaWO₄(112) (scheelite structure)", "metal_structure": "fcc", "model": "A clean film on a clean face, at 0 K. It is strained to a common cell with at least six of its atoms to a layer, and never to a smaller one or a multiple of that, even where the two lattices match, so it usually meets the face at many different sites. The work of adhesion is the work to part them, or twice the metal's surface energy if that is less. The contact angle follows from it by the Young–Dupré equation.", "method": "r²SCAN+rVV10 with PAW at 450 eV, in the DFT code. The learned potential PET-MAD searched for the face's reconstruction and the film's placing, and DFT relaxed the lowest that it found, with the ceramic's lower half held and the film's outer layers rigid. There is no dipole correction. Each material's crystal and surface energy, and an insulator's band edges, were calculated once beforehand, and aren't among this design's timed runs.", "check_against_measurements": {"summary": "The work of adhesion was compared with published wetting, mostly read at second hand (Harding 1970, Ogino 1973, Li 1992, Gladkikh 2015, and others). Nearly all is of liquid drops, whose works were divided by 0.78, the median ratio of the liquids' measured tensions to the calculated surface energies. On 46 pairs, changes were 0.73 J/m² off, against 0.84 for predicting none, but changes of substrate alone were no better than predicting none, and Fe, Co and Ni on silica came out about 1 J/m² too low. So the least change is supported only for a change of metal. A single contact angle, fitted to all pairs, does better, at 0.60. Pairs that reacted in the laboratory were left out, though some are allowed here, such as Ti on MgO. The angle was not scored, and the height and the barrier are unchecked. Three pairs that were found later, on Y₂O₃ and BaTiO₃, were missed by 0.4 to 0.6 J/m², and leave those figures nearly as they are. Only 16 of the listed crystals were compared, so the rest are unchecked, as are films of Sb, Bi and compounds.", "properties": {"work of adhesion": {"bar": "missed, with an error in a change of 0.73 J/m² where at most 0.45 was allowed, and 73% of signs right where 80% were needed", "least_change_taken_as_resolved": "0.8 J/m²"}}, "failed": {"a work of adhesion's change between two substrates": "an error in a change of 0.68 J/m², against a bar of 0.45 and 0.60 for predicting no change"}}, "warnings": ["There is no Hubbard U, and no spin unless the metal is a magnet, so electrons that pass to the oxide's cations are poorly described."], "work_of_adhesion_J_per_m2": 0.53, "work_to_part_J_per_m2": 0.53, "work_to_part_before_sides_relax_J_per_m2": 0.59, "work_to_part_by_PET_MAD_J_per_m2": 0.27, "given_back_as_sides_relax_J_per_m2": {"film": 0.02, "ceramic": 0.05}, "contact_angle_degrees": 125, "metal_surface_energy_J_per_m2": 1.24, "ceramic_surface_energy_mean_of_both_faces_J_per_m2": 0.85, "first_layer_above_highest_ceramic_atom_angstrom": 1.83, "first_layer_to_nearest_ceramic_atom": {"Ag–O": {"least_angstrom": 2.31, "mean_angstrom": 3.0, "film_atoms": 14, "film_atoms_near_the_least": 4, "near_means_within_angstrom": 0.35}, "Ag–Ca": {"least_angstrom": 3.54, "mean_angstrom": 4.14, "film_atoms": 14, "film_atoms_near_the_least": 6, "near_means_within_angstrom": 0.35}, "Ag–W": {"least_angstrom": 3.57, "mean_angstrom": 4.18, "film_atoms": 14, "film_atoms_near_the_least": 4, "near_means_within_angstrom": 0.35}}, "in_the_top_angstrom_of_a_cell_of_the_bare_face": "2 O", "area_angstrom2": 99.3, "film_principal_strains": [0.0195, -0.0324], "angle_as_laid_between_film_shortest_in_plane_bond_and_face_shortest_repeat_degrees": 10.4, "k_mesh": [4, 2, 1], "electron_barrier_with_HSE06_edges_eV": 1.37, "ceramic_HSE06_gap_on_its_mesh_eV": 5.69, "barrier_range_over_the_middle_atoms_eV": 0.48, "barrier_definition": "The bulk's HSE06 conduction edge, lined up on the electrostatic potential at the slab's middle atoms, less the slab's r²SCAN+rVV10 Fermi level. The range is the span of those atoms' line-ups. That span is between single sites of a thin, relaxed slab, and isn't the mean's error. In 173 test designs the innermost atoms alone moved the mean by at most about 0.25 eV.", "bulk_HSE06_and_r2SCAN_edges_seconds_on_16_CPUs": 57, "crystals": ["CaWO₄ is indexed in I41/a, with a = 5.217 Å, c = 11.261 Å, as DFT relaxed it. It started from the Crystallography Open Database's entry 9009627, which PET-MAD relaxed first."], "structure_relaxed_by_PET_MAD": {"cell_angstrom": [[-7.377, 0.0, 0.0], [0.0, -13.463, 0.0], [0.0, 0.0, 29.687]], "elements": ["O", "O", "O", "O", "O", "O", "O", "O", "Ca", "Ca", "W", "W", "Ca", "Ca", "W", "W", "O", "O", "O", "O", "O", "O", "O", "O", "O", "O", "O", "O", "O", "O", "O", "O", "Ca", "Ca", "Ca", "Ca", "W", "W", "W", "W", "O", "O", "O", "O", "O", "O", "O", "O", "O", "O", "O", "O", "O", "O", "O", "O", "Ca", "Ca", "Ca", "Ca", "W", "W", "W", "W", "O", "O", "O", "O", "O", "O", "O", "O", "Ag", "Ag", "Ag", "Ag", "Ag", "Ag", "Ag", "Ag", "Ag", "Ag", "Ag", "Ag", "Ag", "Ag", "Ag", "Ag", "Ag", "Ag", "Ag", "Ag", "Ag", "Ag", "Ag", "Ag", "Ag", "Ag", "Ag", "Ag", "Ag", "Ag", "Ag", "Ag", "Ag", "Ag", "Ag", "Ag", "Ag", "Ag", "Ag", "Ag", "Ag", "Ag", "Ag", "Ag", "Ag", "Ag", "Ag", "Ag", "Ag", "Ag", "Ag", "Ag", "Ag", "Ag", "Ag", "Ag"], "positions_angstrom": [[-1.74, -0.855, 5.5], [-1.74, -7.587, 5.5], [-1.425, -4.587, 6.403], [-1.425, -11.318, 6.403], [-7.004, -2.366, 6.609], [-7.004, -9.097, 6.609], [-5.85, -4.973, 6.784], [-5.85, -11.704, 6.784], [-3.603, -4.145, 7.294], [-3.603, -10.877, 7.294], [-7.329, -4.004, 7.193], [-7.329, -10.735, 7.193], [-5.668, -0.562, 7.32], [-5.668, -7.294, 7.32], [-1.892, -0.667, 7.193], [-1.892, -7.398, 7.193], [-3.421, -6.436, 7.413], [-3.421, -13.168, 7.413], [-2.31, -2.28, 7.883], [-2.31, -9.012, 7.883], [-0.388, -13.437, 7.971], [-0.388, -6.705, 7.971], [-5.164, -2.688, 8.538], [-5.164, -9.42, 8.538], [-0.259, -4.003, 8.974], [-0.259, -10.734, 8.974], [-5.17, -6.694, 9.501], [-5.17, -13.426, 9.501], [-3.374, -4.445, 9.596], [-3.374, -11.176, 9.596], [-2.223, -0.321, 10.017], [-2.223, -7.052, 10.017], [-1.844, -2.698, 10.288], [-1.844, -9.43, 10.288], [0.0, -6.064, 10.288], [0.0, -12.795, 10.288], [-5.533, -2.698, 10.288], [-5.533, -9.43, 10.288], [-3.689, -6.064, 10.288], [-3.689, -12.795, 10.288], [-6.97, -1.69, 10.631], [-6.968, -8.422, 10.634], [-5.865, -4.289, 11.039], [-5.866, -11.019, 11.045], [-4.069, -2.089, 11.118], [-4.073, -8.822, 11.126], [-1.541, -4.73, 11.65], [-1.526, -11.467, 11.655], [-4.054, -6.074, 12.044], [-4.049, -12.804, 12.044], [-1.447, -2.014, 12.608], [-1.446, -8.742, 12.598], [-6.904, -6.472, 12.788], [-6.899, -13.208, 12.8], [-5.813, -2.307, 13.286], [-5.819, -9.027, 13.32], [-5.569, -4.609, 13.357], [-5.572, -11.333, 13.361], [-3.582, -1.418, 13.307], [-3.578, -8.157, 13.314], [-1.876, -4.72, 13.413], [-1.87, -11.466, 13.417], [-7.341, -1.364, 13.412], [-7.352, -8.085, 13.412], [-3.354, -3.742, 13.775], [-3.348, -10.486, 13.759], [-2.216, -6.354, 13.995], [-2.202, -13.101, 14.002], [-0.406, -4.129, 14.224], [-0.411, -10.858, 14.241], [-0.245, -1.248, 15.135], [-0.308, -7.938, 15.122], [-6.566, -7.75, 17.152], [-11.352, -6.796, 16.984], [-8.729, -5.826, 17.056], [-7.124, -10.672, 16.995], [-4.497, -9.698, 16.985], [-9.264, -8.734, 17.061], [-7.665, -13.494, 17.129], [-5.014, -12.566, 16.996], [-9.783, -11.606, 17.072], [-8.196, -16.455, 17.048], [-5.529, -15.463, 17.046], [-10.323, -14.49, 17.048], [-6.061, -18.342, 17.046], [-10.838, -17.378, 16.981], [-8.251, -7.407, 19.452], [-5.607, -6.45, 19.461], [-10.358, -5.485, 19.428], [-8.766, -10.29, 19.429], [-6.136, -9.346, 19.437], [-10.884, -8.371, 19.422], [-9.3, -13.184, 19.456], [-6.664, -12.214, 19.437], [-11.408, -11.256, 19.453], [-9.825, -16.069, 19.423], [-7.191, -15.114, 19.442], [-4.566, -14.137, 19.448], [-7.716, -17.989, 19.435], [-5.079, -17.024, 19.447], [-9.888, -7.062, 21.834], [-7.253, -6.1, 21.834], [-4.618, -5.139, 21.834], [-10.414, -9.947, 21.834], [-7.78, -8.985, 21.834], [-5.145, -8.024, 21.834], [-10.941, -12.832, 21.834], [-8.307, -11.87, 21.834], [-5.672, -10.908, 21.834], [-11.468, -15.717, 21.834], [-8.834, -14.755, 21.834], [-6.199, -13.793, 21.834], [-9.36, -17.64, 21.834], [-6.726, -16.678, 21.834], [-6.726, -7.703, 24.187], [-11.468, -6.742, 24.187], [-8.834, -5.78, 24.187], [-7.253, -10.588, 24.187], [-4.618, -9.626, 24.187], [-9.36, -8.665, 24.187], [-7.78, -13.473, 24.187], [-5.145, -12.511, 24.187], [-9.888, -11.55, 24.187], [-8.307, -16.358, 24.187], [-5.672, -15.396, 24.187], [-10.414, -14.434, 24.187], [-6.199, -18.281, 24.187], [-10.941, -17.319, 24.187]]}, "structure_relaxed_by_DFT": {"cell_angstrom": [[-7.377, 0.0, 0.0], [0.0, -13.463, 0.0], [0.0, 0.0, 29.687]], "elements": ["O", "O", "O", "O", "O", "O", "O", "O", "Ca", "Ca", "W", "W", "Ca", "Ca", "W", "W", "O", "O", "O", "O", "O", "O", "O", "O", "O", "O", "O", "O", "O", "O", "O", "O", "Ca", "Ca", "Ca", "Ca", "W", "W", "W", "W", "O", "O", "O", "O", "O", "O", "O", "O", "O", "O", "O", "O", "O", "O", "O", "O", "Ca", "Ca", "Ca", "Ca", "W", "W", "W", "W", "O", "O", "O", "O", "O", "O", "O", "O", "Ag", "Ag", "Ag", "Ag", "Ag", "Ag", "Ag", "Ag", "Ag", "Ag", "Ag", "Ag", "Ag", "Ag", "Ag", "Ag", "Ag", "Ag", "Ag", "Ag", "Ag", "Ag", "Ag", "Ag", "Ag", "Ag", "Ag", "Ag", "Ag", "Ag", "Ag", "Ag", "Ag", "Ag", "Ag", "Ag", "Ag", "Ag", "Ag", "Ag", "Ag", "Ag", "Ag", "Ag", "Ag", "Ag", "Ag", "Ag", "Ag", "Ag", "Ag", "Ag", "Ag", "Ag", "Ag", "Ag"], "positions_angstrom": [[-1.74, -0.855, 5.5], [-1.74, -7.587, 5.5], [-1.425, -4.587, 6.403], [-1.425, -11.318, 6.403], [-7.004, -2.366, 6.609], [-7.004, -9.097, 6.609], [-5.85, -4.973, 6.784], [-5.85, -11.704, 6.784], [-3.603, -4.145, 7.294], [-3.603, -10.877, 7.294], [-7.329, -4.004, 7.193], [-7.329, -10.735, 7.193], [-5.668, -0.562, 7.32], [-5.668, -7.294, 7.32], [-1.892, -0.667, 7.193], [-1.892, -7.398, 7.193], [-3.421, -6.436, 7.413], [-3.421, -13.168, 7.413], [-2.31, -2.28, 7.883], [-2.31, -9.012, 7.883], [-0.388, -13.437, 7.971], [-0.388, -6.705, 7.971], [-5.164, -2.688, 8.538], [-5.164, -9.42, 8.538], [-0.259, -4.003, 8.974], [-0.259, -10.734, 8.974], [-5.17, -6.694, 9.501], [-5.17, -13.426, 9.501], [-3.374, -4.445, 9.596], [-3.374, -11.176, 9.596], [-2.223, -0.321, 10.017], [-2.223, -7.052, 10.017], [-1.844, -2.698, 10.288], [-1.844, -9.43, 10.288], [0.0, -6.064, 10.288], [0.0, -12.795, 10.288], [-5.533, -2.698, 10.288], [-5.533, -9.43, 10.288], [-3.689, -6.064, 10.288], [-3.689, -12.795, 10.288], [-6.986, -1.697, 10.605], [-6.984, -8.429, 10.615], [-5.84, -4.312, 10.997], [-5.84, -11.041, 11.003], [-4.061, -2.064, 11.082], [-4.066, -8.797, 11.09], [-1.568, -4.76, 11.579], [-1.553, -11.494, 11.579], [-4.044, -6.072, 12.043], [-4.036, -12.801, 12.045], [-1.486, -2.048, 12.545], [-1.498, -8.777, 12.526], [-6.932, -6.494, 12.711], [-6.913, -13.228, 12.712], [-5.824, -2.353, 13.137], [-5.83, -9.074, 13.18], [-5.585, -4.649, 13.364], [-5.576, -11.375, 13.372], [-3.588, -1.45, 13.327], [-3.593, -8.184, 13.337], [-1.893, -4.748, 13.352], [-1.88, -11.492, 13.351], [-7.348, -1.401, 13.305], [-7.369, -8.133, 13.301], [-3.366, -3.775, 13.741], [-3.355, -10.521, 13.73], [-2.196, -6.38, 13.964], [-2.161, -13.131, 13.956], [-0.43, -4.125, 14.151], [-0.422, -10.855, 14.154], [-0.192, -1.299, 15.03], [-0.299, -8.01, 15.008], [-6.488, -7.7, 16.964], [-11.292, -6.759, 16.801], [-8.676, -5.79, 16.877], [-7.084, -10.626, 16.834], [-4.458, -9.661, 16.814], [-9.228, -8.701, 16.884], [-7.633, -13.426, 16.95], [-4.982, -12.534, 16.822], [-9.755, -11.566, 16.887], [-8.156, -16.426, 16.866], [-5.488, -15.427, 16.858], [-10.286, -14.457, 16.849], [-6.012, -18.314, 16.875], [-10.8, -17.337, 16.788], [-8.226, -7.379, 19.224], [-5.583, -6.416, 19.25], [-10.335, -5.452, 19.202], [-8.751, -10.264, 19.208], [-6.12, -9.318, 19.223], [-10.864, -8.341, 19.203], [-9.288, -13.16, 19.229], [-6.643, -12.187, 19.226], [-11.391, -11.228, 19.231], [-9.804, -16.04, 19.195], [-7.17, -15.085, 19.215], [-4.547, -14.107, 19.224], [-7.694, -17.96, 19.213], [-5.061, -16.992, 19.224], [-9.883, -7.046, 21.57], [-7.248, -6.085, 21.57], [-4.613, -5.123, 21.57], [-10.41, -9.931, 21.57], [-7.775, -8.97, 21.57], [-5.14, -8.008, 21.57], [-10.937, -12.816, 21.57], [-8.302, -11.854, 21.57], [-5.667, -10.893, 21.57], [-11.464, -15.701, 21.57], [-8.829, -14.739, 21.57], [-6.194, -13.778, 21.57], [-9.356, -17.624, 21.57], [-6.721, -16.663, 21.57], [-6.721, -7.688, 23.923], [-11.464, -6.726, 23.923], [-8.829, -5.764, 23.923], [-7.248, -10.572, 23.923], [-4.613, -9.611, 23.923], [-9.356, -8.649, 23.923], [-7.775, -13.457, 23.923], [-5.14, -12.496, 23.923], [-9.883, -11.534, 23.923], [-8.302, -16.342, 23.923], [-5.667, -15.38, 23.923], [-10.41, -14.419, 23.923], [-6.194, -18.265, 23.923], [-10.937, -17.304, 23.923]]}, "run_times": ["search of a film's placings with PET-MAD (128 atoms): 116 s on 16 vCPUs (AMD EPYC).", "r²SCAN+rVV10 relaxation of a slab, 5 runs (56 to 128 atoms): 53 to 557 s each on 16 vCPUs (AMD EPYC).", "r²SCAN+rVV10 levels of a slab (128 atoms): 186 s on 16 vCPUs (AMD EPYC)."]}